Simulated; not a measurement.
{"formula": "La2CuIrO6", "space_group": "C2/m", "property": "Bader charges", "method": {"name": "r²SCAN+U (U = 3 eV on Cu), with Bader's analysis of the density", "program": "our DFT code", "known_error": "In our tests on over 100 crystals, our DFT code's and VASP's mean charges of an element differed by 0.01 e in the median, and by about 0.3 e at most, in perchlorates, where our DFT code's match a calculation with all the electrons."}, "notes": ["Sites are numbered by element in the order of the structure's list, and are given only where an element's atoms differ by 0.05 e or more.", "A Bader charge is not an oxidation state: in a salt it's usually smaller, and in an alloy it also counts how the atoms share the space.", "Our own script averages the atoms' charges, and gives any maximum of the density on a bond between two like atoms of a non-metal or metalloid to those atoms.", "The values leave out spin–orbit coupling.", "The remaining notes are on the crystal's structure and ground state.", "With spin–orbit coupling a gap in r²SCAN+U is usually too narrow, so it needn't be nearer the real one than the gap without.", "The magnetic orders were compared without spin–orbit coupling, which is strong on Ir, and can change which is lowest.", "r²SCAN+U can choose the wrong magnetic order, or give one to a crystal that really has none.", "Where Cu is beyond divalent, the gap and the moments can be false: r²SCAN with a U gave both to LaCuO₃, whose films are paramagnetic metals (Wang et al., arXiv:2504.07369, 2025)."], "caution": "The crystal's structure or ground state is in some doubt; see the notes after the results.", "structure": {"cell": {"a": 10.276, "b": 5.381, "c": 5.472, "beta": 123.3}, "sites": [["La", "4i", 0.2537, 0, 0.7418], ["Cu", "2a", 0, 0, 0], ["Ir", "2d", 0, 0.5, 0.5], ["O", "4i", 0.2654, 0, 0.1793], ["O", "8j", 0.0581, 0.2485, 0.3107]], "relaxed_in": "r²SCAN+U (U = 3 eV on Cu)", "starting_structure": "a calculated one from the Alexandria database"}, "values": {"mean_charges_e": {"La": 2.15, "Cu": 1.18, "Ir": 1.72, "O": -1.2}, "charges_of_unlike_sites_e": {"O1": -1.24, "O2": -1.18}, "mean_basin_volumes_Å3": {"La": 17.9, "Cu": 8.9, "Ir": 12.0, "O": 11.6}}, "ground_state": {"method": "r²SCAN+U", "program": "our DFT code", "energy_above_hull_meV_per_atom": 35, "magnetic_order": "antiferromagnetic", "kind_of_order_is_decided_in_this_method": false}, "notes_on_the_results": {"notes": ["The remaining notes are on the crystal's structure and ground state.", "Another structure of this formula, one built by analogy with a form of La₂CuSnO₆, in space group P2_1/m, lies 17 meV per atom below the crystal.", "The magnetic order is undecided, since the lowest states are too close to rank with confidence.", "The gap depends on the order: in r²SCAN+U and on the same k-points, another state, with a net moment of 2.0 μB per formula unit, has a gap that is 0.17 eV narrower.", "The crystal has moments on Ir, which has no U, and in our tests on such compounds the gap in r²SCAN+U was typically a third of HSE06's."]}, "run_times": {"this_property": ["Our DFT code, r²SCAN+U single point with Bader charges (20 atoms, 150 k-points, spin-polarised): 42 s on 16 vCPUs (Intel Xeon)."]}}